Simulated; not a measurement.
{"formula": "C12H22N2O3S", "space_group": "Pc", "property": "band gap", "method": {"name": "HSE06, without phonons or spin–orbit coupling, but for the values that name the coupling", "program": "dft", "known_error": "In our tests on crystals of molecules or rare-gas atoms, HSE06's gap was 2 to 4.6 eV narrower than our G₀W₀'s and 3.8 narrower than one measured band gap, though 0.3 above one edge of absorption."}, "notes": ["HSE06's band edges were sought on its k-mesh, at points where the ground state's bands lie at or near their edges, and where its own levels pointed to a narrower gap. So a place that symmetry doesn't fix is usually taken from those bands, and is only rough.", "Coordinates of k are in the reciprocal axes of the conventional cell."], "caution": "The crystal's structure or ground state is in some doubt; see the notes after the results.", "values": {"band_gap_eV": 4.62, "gap_type": "indirect, but nearly direct", "valence_top_at": "zone-boundary point k = (0.5, 0, 0)", "conduction_bottom_at": "near k = (0, 0.33, 0)", "least_direct_gap_eV": 4.64, "least_direct_gap_at": "zone-boundary point k = (0.5, 0, 0)", "band_gap_with_spin_orbit_eV": 4.62}, "structure": {"cell": {"a": 9.583, "b": 6.387, "c": 14.152, "beta": 128.5}, "sites": [["C", "2a", 0, 0.0423, 0], ["C", "2a", 0.0566, 0.3996, 0.0705], ["C", "2a", 0.1148, 0.1933, 0.0857], ["C", "2a", 0.2123, 0.3189, 0.4139], ["C", "2a", 0.2579, 0.4535, 0.9127], ["C", "2a", 0.4573, 0.4141, 0.9964], ["C", "2a", 0.6826, 0.1235, 0.0877], ["C", "2a", 0.6968, 0.1128, 0.5888], ["C", "2a", 0.7698, 0.3045, 0.882], ["C", "2a", 0.83, 0.0957, 0.9001], ["C", "2a", 0.8874, 0.1901, 0.679], ["C", "2a", 0.886, 0.4545, 0.97], ["H", "2a", 0.0454, 0.1181, 0.5124], ["H", "2a", 0.0679, 0.2974, 0.3557], ["H", "2a", 0.1456, 0.5168, 0.1374], ["H", "2a", 0.2035, 0.4063, 0.8214], ["H", "2a", 0.196, 0.3533, 0.9402], ["H", "2a", 0.2647, 0.2159, 0.381], ["H", "2a", 0.2669, 0.269, 0.5049], ["H", "2a", 0.4317, 0.1268, 0.9178], ["H", "2a", 0.4309, 0.1166, 0.0368], ["H", "2a", 0.5216, 0.489, 0.9633], ["H", "2a", 0.5202, 0.4681, 0.0882], ["H", "2a", 0.5186, 0.2383, 0.734], ["H", "2a", 0.5478, 0.4909, 0.783], ["H", "2a", 0.6154, 0.1793, 0.6113], ["H", "2a", 0.639, 0.1661, 0.4976], ["H", "2a", 0.7505, 0.2001, 0.0575], ["H", "2a", 0.7366, 0.1847, 0.1767], ["H", "2a", 0.7398, 0.0216, 0.3341], ["H", "2a", 0.8396, 0.3855, 0.4584], ["H", "2a", 0.8908, 0.3611, 0.6798], ["H", "2a", 0.946, 0.1382, 0.7703], ["H", "2a", 0.9725, 0.1338, 0.6577], ["O", "2a", 0.3162, 0.0638, 0.7645], ["O", "2a", 0.4197, 0.0526, 0.1555], ["O", "2a", 0.4186, 0.297, 0.2879], ["N", "2a", 0.491, 0.1847, 1.0039], ["N", "2a", 0.6044, 0.3586, 0.7804], ["S", "2a", 0.3325, 0.1169, 0.2077]], "relaxed_in": "r²SCAN+rVV10", "starting_structure": "a measured one from the Crystallography Open Database"}, "ground_state": {"method": "r²SCAN+rVV10", "program": "dft", "energy_above_hull_meV_per_atom": 112, "band_gap_eV": 3.78, "magnetic_order": "none"}, "notes_on_the_results": {"notes": ["Spin–orbit coupling doesn't change the gap in r²SCAN on this structure, and so is taken not to change HSE06's.", "The remaining notes are on the crystal's structure and ground state.", "Its volume ends 7% smaller and its cell's a ends 7% shorter than in the measured structure from which it began. The calculation leaves out thermal and zero-point expansion."]}, "run_times": {"this_property": ["HSE06 single point with band energies (80 atoms, 12 k-points, bands at 6 k-points): 44 s on 32 vCPUs (Intel Xeon).", "r²SCAN single point, 2 runs (80 atoms): 20 s (18 k-points) and 44 s (60 k-points) on 16 vCPUs (Intel Xeon).", "r²SCAN single point with band energies, 2 runs (80 atoms, 18 k-points): 41 s (bands at 24 k-points) and 85 s (bands at 67 k-points) on 16 vCPUs (Intel Xeon).", "r²SCAN+SOC single point with band energies (80 atoms, 18 k-points, with a search for the band edges over many further k-points): 4.2 min on 16 vCPUs (Intel Xeon).", "Together these used 2.4 vCPU-hours.", "Of these, the runs added for a study of the band edges with spin–orbit coupling (methods run: r²SCAN, r²SCAN+SOC) used 2.0 vCPU-hours.", "A calculation may also rest on runs that weren't added for it."]}}